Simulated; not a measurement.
{"formula": "Rb3Re2OBr10", "space_group": "I4/mmm", "property": "refractive index and optical absorption", "method": {"name": "r²SCAN+rVV10 by independent particles, moved to HSE06's gap, without excitons, local fields, phonons or spin–orbit coupling", "program": "dft", "known_error": "We have no test on magnets, and in our tests on 54 other crystals with direct gaps over 1.2 eV, it missed the refractive index measured below the gap by 3% on average."}, "notes": ["Spin–orbit coupling, which is left out, may change the gap and this spectrum.", "The onsets share the error of HSE06's gap. In our one test on a magnet of a 4d or 5d metal HSE06's gap was about 2 eV wider than the measured one, and in 44 magnetic insulators of 3d metals it missed by 0.7 eV on average.", "The remaining notes are on the crystal's structure and ground state.", "Without a U, the gap in r²SCAN+rVV10 of a compound with moments on an open d shell can be several times too narrow.", "The magnetic orders were compared without spin–orbit coupling, which is strong on Re, and can change which is lowest.", "r²SCAN+rVV10 can choose the wrong magnetic order, or give one to a crystal that really has none."], "caution": "Some of these results are doubtful; see the notes after them.", "values": {"refractive_index_at_long_wavelengths": 2.18, "electronic_permittivity": 4.79, "refractive_index_at_589_nm": 2.51, "refractive_index_at_589_nm_by_polarisation": {"across c": 2.27, "along c": 2.99}, "birefringence_at_long_wavelengths": 0.307, "birefringence_at_589_nm": 0.748, "abbe_number": null, "onset_of_direct_absorption_at_1_per_μm_eV": 1.13, "onset_above_band_gap_eV": 0.06, "onset_of_direct_absorption_at_10_per_μm_eV": 1.38, "direct_absorption_at_589_nm_per_μm": 4.3, "efficiency_of_an_ideal_solar_cell_0.5_μm_thick_by_direct_absorption_percent": 20.5}, "structure": {"cell": {"a": 7.527, "c": 17.699}, "sites": [["Rb", "2a", 0, 0, 0], ["Rb", "4d", 0, 0.5, 0.25], ["Re", "4e", 0, 0, 0.3959], ["O", "2b", 0, 0, 0.5], ["Br", "4e", 0, 0, 0.2519], ["Br", "16m", 0.2355, 0.2355, 0.3893]], "relaxed_in": "r²SCAN+rVV10", "starting_structure": "a calculated one, made by putting other elements into a structure from the Materials Project or the Crystallography Open Database and relaxing it with the learned potential PET-OMat"}, "ground_state": {"method": "r²SCAN+rVV10", "program": "dft", "energy_above_hull_meV_per_atom": 58, "magnetic_order": "antiferromagnetic", "kind_of_order_is_decided_in_this_method": false}, "notes_on_the_results": {"notes": ["Every transition is moved up by 0.85 eV, which makes the least direct gap 1.13 eV, as in HSE06. The band gap in HSE06 is 1.07 eV, and without phonons nothing is absorbed between the two.", "The transition across r²SCAN+rVV10's least direct gap is forbidden or nearly so: its Kane energy 2|p|²/m is under 0.01 eV. The first transition at that point whose mean Kane energy is 1 eV or more lies 2.18 eV higher.", "The polarisations' onsets lie close together: their spread, from where one reaches 1 per μm to where all do, is 0.03 eV.", "Up to 8 eV, the mean ε₂, smoothed by 0.1 eV, has 7 peaks, of which the lowest in energy and the most prominent are 2.0 at 1.4 eV, 3.6 at 2.5 eV, 3.8 at 2.9 eV and 2.9 at 5.6 eV.", "Light of 589 nm lies above the direct gap, so the index there is the real part of a complex one, which we haven't tested and which can change fast with the wavelength. The mean index doesn't rise from 656 nm to 486, where it is 2.28 and 1.78, so it has no Abbe number.", "The mean indices, the absorption, its onsets and the efficiency are from n and k averaged over the three principal polarisations, whose permittivities are the eigenvalues of the complex tensor. The electronic permittivity is the mean of those eigenvalues in the static limit, and so needn't be the mean index squared. At 589 nm the three polarisations have indices of 2.24, 2.30 and 2.99, and coefficients 4πk/λ of 0.22, 1.4 and 11 per μm. The calculated state has less symmetry than the space group, so the principal polarisations aren't those that the space group singles out, and this spectrum is that of one domain. A figure across c is from ε averaged over that plane. Where the polarisations differ much, a real film or powder can be far from their mean, depending on its grains' size and orientation.", "Sunlight (AM1.5G) offers 44.7 mA/cm² above the band gap of 1.07 eV, of which a film 500 nm thick on a mirror, with no reflection at its front, absorbs 28.9 by direct transitions. With only the radiative loss of a perfect absorber with that gap, a film's efficiency would be 20.5%. That is as uncertain as the absorption near the edge.", "The shift exceeds the gap that it corrects, so the strength of the absorption near the edge is uncertain. Where that absorption is strong, the index is uncertain too, even at long wavelengths. In a magnet one shift for all transitions is crude, and those within an ion's own shell, which colour many such crystals, are missing. Its magnetic order, with its orbitals, has less symmetry than the given structure, and so adds to any difference between polarisations. Domains, or warmth, would average that part out. If p, d or f levels of Re form a band edge, spin–orbit coupling mixes them, which can brighten a weak or forbidden transition, though not one that parity forbids.", "The order of its spins splits polarisations that the given structure makes alike, so the spread of the onsets is unsure, and the birefringence may owe something to that order.", "The remaining notes are on the crystal's structure and ground state.", "The magnetic order is undecided, since the lowest states are too close to rank with confidence.", "A distortion to a lower symmetry shifts atoms by up to 0.03 Å, which is averaged out in the structure that is given.", "The ground state's band edges weren't searched for again with spin–orbit coupling, so its gap with that may be too wide."]}, "run_times": {"this_property": ["HSE06 single point with band energies (32 atoms, 9 k-points, bands at 8 k-points, spin-polarised): 3.7 min on 32 vCPUs (Intel Xeon).", "r²SCAN+rVV10 single point with independent-particle optics (32 atoms, 64 k-points, 327 bands, k·p interpolation between the k-points, spin-polarised): 8.7 min on 16 vCPUs (Intel Xeon).", "r²SCAN+rVV10 single point with independent-particle optics (32 atoms, 64 k-points, 1 k-point for the optics, 62 empty bands, spin-polarised): 6.1 min on 16 vCPUs (Intel Xeon).", "Together these used 5.9 vCPU-hours."]}}